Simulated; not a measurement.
{"fragment": "SiH2CH3", "formula": "SiCH5", "covered_by": "Si*, 18 in the cell, or 15.6 a nm²", "face": "NiSi₂(111)", "about": "Part of a network of reactions for the thermal atomic layer deposition of NiSi2 on itself. The slab was cut from the crystal at rev-vdW-DF2's lattice (a = 5.437 Å), and is 10.9 Å thick, with its lowest 50% of atoms held and Si outermost. In rev-vdW-DF2 it had the lowest surface energy of 18 endings of 9 low-index faces that aren't polar, each in its smallest cell, at chemical potentials midway between those of the film's equilibria with its two neighbouring solids. In rev-vdW-DF2's tests of this slab with Cl, CO and an adatom, a finer k-mesh than the energies' moved an energy of adsorption by up to 0.02 eV (2.5%), a wider cell (where the site was the same) by 0.009 eV (1.1%), and more held layers by 0.01 eV (1.2%), where the percentages are of those energies' mean size.", "method": "Plane-wave PAW DFT in our DFT code. rev-vdW-DF2 made the structures and vibrations, from starts that learned potentials proposed, and r²SCAN+rVV10, optB88-vdW and RPBE are single points on those structures. optB88-vdW is close kin to rev-vdW-DF2, so their agreement shows little. RPBE has no dispersion, so it binds large fragments too weakly, to the slab and to each other. A star marks what is adsorbed. Energies are electronic, with no zero-point energy unless they say so. PET-MAD ran with D3 dispersion. The slab is Ni36Si72, with its lowest 54 atoms held, in a cell of 1.15 nm² by 30 Å, with a dipole correction. Its k-mesh is 2×2 shifted for structures and 3×3 shifted for energies, which are extrapolated from a Gaussian smearing of 0.2 eV. Each energy had a search for lower electronic states. rev-vdW-DF2's also tested for a magnet, and the other methods have spin only where it found one. In a bond or a structure the slab's atoms are marked (s) and the layer's (l), and z is from the slab's highest atom under the layer alone. Atoms count as bonded within 1.22 times the sum of their covalent radii plus 0.1 Å, and hollows of different stacking aren't told apart. Wavenumbers are with the slab held still, so by the reduced mass the stretch of a bond to one of its atoms is too low, by up to about half where that atom is much the lighter. The layer is held still too, so the stretch of a heavy atom's bond to one of its light atoms can be several times too low. The layer serves as the surface. Its atoms stay near their places in the lowest arrangement found in which all touch the slab, and none of the slab's moves by over about 1.8 Å. Each energy is taken against that layer alone. Whatever the equation names is added to the whole layer. Whether such a layer would form, or last at a process's temperature, isn't tested here.", "the_layer_alone_in_rev-vdW-DF2": {"copies_by_their_bonds": {"Si to 1 Ni and 3 Si": 9, "Si to 1 Si": 9}, "contacts_of_bonding_length_between_copies": {"Si–Si": 27}}, "known_errors": ["Against 9 binding energies of H, O and small molecules on Ru, Rh and Ir, derived from measurements, the mean absolute error was 0.33 eV (29% of the mean size) in rev-vdW-DF2, 0.49 (43%) in r²SCAN+rVV10, 0.33 (29%) in optB88-vdW and 0.29 (25%) in RPBE. In rev-vdW-DF2, all of them were too strong. RPBE's error is mostly that of NH₃ and two alkanes, which it binds too weakly or not at all. In rev-vdW-DF2, 7 differences between them of over 0.2 eV (0.61 on average) were 25% off, and 100% had the right sign. So rev-vdW-DF2 missed our pass mark (0.2 eV and 25%, with differences under 50% off and 85% right in sign). Trends between faces are barely tested. No measured case had a halogen, a precursor or a large ligand, or was on Mo or a compound.", "That check is of clean faces. Among spectators only two values were checked, water's binding among O on Ru and CO's barrier to burning among O on Rh (with 0.44 of a layer, against the measured 0.5), and the mean absolute error was 0.18 eV (20% of the mean size) in rev-vdW-DF2, 0.33 (37%) in r²SCAN+rVV10, 0.18 (21%) in optB88-vdW and 0.27 (30%) in RPBE. These are too few for a pass.", "A lower arrangement may exist. A fragment that is no step's reactant has seldom had such a start.", "Of 161 random states and tops on covered faces, a search twice as long from another seed found one lower by over 0.1 eV for 29 (18%), by 1.12 eV at most, and only a higher one for 25. It found one for 1 of the 2 that had none.", "In 14 random cases with no spin in the narrower cells, VASP's r²SCAN+rVV10 gave the saddles' heights over their two ends within 0.008 eV of this program's on average (1.0% of their mean size), and 0.04 eV at worst."], "search": "The learned potential PET-MAD relaxed 40 starts, and then 16 changes to the lowest. Another learned potential relaxed the lowest again, with more starts. DFT relaxed 2 of the proposed structures.", "reaction": "CH4(g) + SiH4(g) → SiH2CH3* + 1.5 H2(g)", "its_energy_eV": {"covered": {"rev-vdW-DF2": -0.78, "r²SCAN+rVV10": -0.87, "optB88-vdW": -1.02, "RPBE": -0.33, "range": "0.69 eV, 92% of their mean size (0.24 eV without RPBE)", "signs": "agree"}, "clean": {"rev-vdW-DF2": -0.49, "r²SCAN+rVV10": -0.58, "optB88-vdW": -0.53, "RPBE": 0.07}}, "rise_from_the_clean_face_eV": {"rev-vdW-DF2": -0.29, "r²SCAN+rVV10": -0.29, "optB88-vdW": -0.49, "RPBE": -0.4, "range": "0.20 eV, 54% of their mean size (0.20 eV without RPBE)", "signs": "agree"}, "in_rev-vdW-DF2": {"bonded": "Si to 1 Si", "bonded_on_the_clean_face": "Si to 1 Si", "bonds_to_the_slab_Å": {"Si5–Si(l)": [2.35]}, "own_bonds_Å": {"C1–H2": 1.1, "C1–H3": 1.1, "C1–H4": 1.1, "C1–Si5": 1.88, "Si5–H6": 1.5, "Si5–H7": 1.5}, "bader_charge_e": 0.2, "bader_charges_e": {"C1": -0.72, "H2": 0.02, "H3": 0.02, "H4": 0.02, "Si5": 2.15, "H6": -0.65, "H7": -0.65}, "work_function_eV": {"the_layer_alone": 4.77, "with_it": 4.29}, "wavenumbers_cm-1": "40 56 61 146 170 287 425 583 650 690 839 860 905 1241 1403 1406 2131 2140 2944 3018 3022", "structure_Å": "C1 0.00 0.00 5.97; H2 0.06 0.04 7.07; H3 0.92 -0.48 5.60; H4 -0.02 1.03 5.59; Si5 -1.53 -0.95 5.43; H6 -2.78 -0.29 5.92; H7 -1.50 -2.36 5.93; Si(l) -1.62 -1.02 3.08"}, "doubts": ["Some of these results are doubtful; see the notes after them."], "notes_on_the_results": {"doubts": ["SiH2CH3* moves an atom of the slab or the layer by 1.42 Å, so it doesn't simply lie on the face as that was cut."]}, "run_times": ["a search for a fragment's layers with the learned potential PET-MAD (129 atoms): 3,088 s on 16 vCPUs (AMD EPYC).", "anneals by molecular dynamics, and relaxations with a learned potential, and not DFT (126 atoms): 99 s on one shared H100.", "relaxations with a learned potential, and not DFT, 2 runs (126 to 133 atoms): 1 to 9 s each on one shared H100.", "rev-vdW-DF2 relaxation of a slab in our DFT code, 4 runs (126 to 133 atoms): 63 to 429 s each on 16 vCPUs (AMD EPYC, Intel Xeon).", "rev-vdW-DF2 single point on a slab in our DFT code, with a search for lower electronic states, 4 runs (126 to 133 atoms): 62 to 525 s each on 16 vCPUs (AMD EPYC, Intel Xeon).", "a search for a fragment's poses with the learned potential PET-MAD (133 atoms): 252 s on 16 vCPUs (AMD EPYC).", "r²SCAN+rVV10 single point on a slab in our DFT code, with a search for lower electronic states, 2 runs (126 to 133 atoms): 412 to 443 s each on 16 vCPUs (Intel Xeon).", "optB88-vdW single point on a slab in our DFT code, with a search for lower electronic states, 2 runs (126 to 133 atoms): 141 to 143 s each on 16 vCPUs (Intel Xeon).", "RPBE single point on a slab in our DFT code, with a search for lower electronic states, 2 runs (126 to 133 atoms): 53 to 60 s each on 16 vCPUs (AMD EPYC).", "rev-vdW-DF2 force constants of an adsorbate by finite differences in our DFT code, 2 runs (133 atoms): 290 to 781 s each on 16 vCPUs (AMD EPYC, Intel Xeon)."]}